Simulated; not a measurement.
{"formula": "BaPbF6", "space_group": "R-3m", "property": "electric field gradients and quadrupole couplings", "method": {"name": "r²SCAN", "program": "dft", "known_error": "In our tests on 74 crystals, 83 quadrupole couplings of various elements lay typically 10% from the measured ones, and within 25% four times in five, though small ones can be far off."}, "notes": ["The gradients are for atoms at rest. Vzz is the tensor's principal value of largest size. A coupling is the size of eQVzz/h, for the isotope's tabulated quadrupole moment Q (Stone, IAEA, INDC(NDS)-0833, 2021).", "Spin–orbit coupling is left out, which can move the gradients at and beside Pb. In our tests it moved some heavy elements' by next to nothing, and Bi's in Bi₂Se₃ by over half.", "We haven't compared a gradient at Pb with measurement, so the known error doesn't cover it.", "The remaining notes are on the crystal's structure and ground state.", "A real form can lie above another if it is made at high pressure or temperature. DFT can also misrank two forms, as r²SCAN puts rutile above anatase, and hcp Co above bcc.", "The gap of a halide in r²SCAN is typically 25 to 35% too narrow, by our tests."], "caution": "The crystal's structure or ground state is in some doubt; see the notes after the results.", "values": {"sites": {"Ba": {"Vzz_1e21_V_per_m2": 7.48, "asymmetry": 0.0, "Vzz_axis": "along c", "isotope": "137Ba", "quadrupole_coupling_size_MHz": 42.7, "highest_NQR_line_MHz": 21.3}, "Pb": {"Vzz_1e21_V_per_m2": -13.7, "asymmetry": 0.0}, "F": {"Vzz_1e21_V_per_m2": 12.9, "asymmetry": 0.29}}}, "structure": {"cell": {"a": 7.607, "c": 7.592}, "sites": [["Ba", "3a", 0, 0, 0], ["Pb", "3b", 0, 0, 0.5], ["F", "18h", 0.1213, 0.8787, 0.674]], "relaxed_in": "r²SCAN", "starting_structure": "a calculated one from the Materials Project"}, "ground_state": {"method": "r²SCAN", "program": "dft", "energy_above_hull_meV_per_atom": 12, "magnetic_order": "none"}, "notes_on_the_results": {"notes": ["The remaining notes are on the crystal's structure and ground state.", "The crystal lies 12 meV per atom above another structure of this formula, one built by analogy with a form of BaSnF₆, in space group R-3."]}, "run_times": {"this_property": ["r²SCAN single point with electric field gradients (8 atoms, 320 k-points): 8 s on 4 vCPUs (AMD EPYC)."]}}